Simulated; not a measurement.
{"formula": "Ba3Mg4In2", "space_group": "C2/m", "property": "plasma frequency and Fermi velocity", "method": {"name": "r²SCAN", "program": "The DFT code and BoltzTraP2 26.3.1", "known_error": "In our tests on 28 metals, its plasma frequencies missed the measured ones by 13% in the median and were mostly too high, most of all in the magnets Fe and FeSn, at 1.7 and 2.6 times the measured."}, "notes": ["BoltzTraP2 interpolated the bands from 1363 irreducible k-points. The sums over the Fermi surface are at 300 K, without spin–orbit coupling. The plasma frequency is Drude's, unscreened. All electrons are taken to have one mean free path λ, which isn't calculated. Correlations that make electrons heavier are left out."], "values": {"plasma_frequency_eV": 2.43, "rms_fermi_velocity_1e5_m_per_s": 3.15, "resistivity_times_mean_free_path_1e-16_ohm_m2": 29.6, "lowest_plasma_frequency_eV": 2.35, "highest_plasma_frequency_eV": 2.5, "resistivity_times_mean_free_path_along_best_axis_1e-16_ohm_m2": 28.0, "resistivity_times_mean_free_path_along_worst_axis_1e-16_ohm_m2": 31.1}, "structure": {"cell": {"a": 12.62, "b": 5.348, "c": 10.254, "beta": 114.08}, "sites": [["Ba", "2a", 0, 0, 0], ["Ba", "4i", 0.3216, 0, 0.3488], ["Mg", "4i", 0.0329, 0, 0.366], ["Mg", "4i", 0.3047, 0, 0.9662], ["In", "4i", 0.4223, 0, 0.7489]], "relaxed_in": "r²SCAN", "starting_structure": "a calculated one from the Alexandria database"}, "ground_state": {"method": "r²SCAN", "program": "dft", "energy_above_hull_meV_per_atom": 82, "magnetic_order": "none"}, "notes_on_the_results": {"notes": ["The plasma frequency is 2.50 eV at 15° from [101], 2.44 along b and 2.35 at 2° from [10−1], with a root mean square of 2.43. On their own k-mesh, these sums have 0.80 states per eV and atom at the Fermi level.", "The resistivity times λ is 28.0 × 10⁻¹⁶ Ω m² at 3° from [101], 29.9 along b and 31.1 at 10° from [10−1], with a harmonic mean of 29.6."]}, "run_times": {"this_property": ["r²SCAN single point with band energies, 7 runs (9 atoms, 144 k-points): from 11 s (bands at 72 k-points) to 40 s (bands at 1,363 k-points) on 16 vCPUs (AMD EPYC), summing to 2.4 min.", "BoltzTraP2, band interpolation and Boltzmann transport, 4 runs (9 atoms, 6 bands): from 3 s (72 irreducible k-points) to 9 s (1,363 irreducible k-points) on 4 vCPUs (AMD EPYC), summing to 18 s.", "Together these used 39 vCPU-minutes."]}}